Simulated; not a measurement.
{"formula": "VCoNi2", "space_group": "I-4m2", "property": "relaxed structure and formation energy", "method": {"name": "r²SCAN", "program": "dft", "known_error": "On magnetic metals in our tests, it missed measured formation enthalpies by 0.08 eV per atom and volumes by 2% on average. Its competing phases and elements may have used any of our builds. Put on one zero, their energies agreed within 0.13 meV per atom in nine of ten, but about one magnetic run in fifty ended in another state."}, "notes": ["A learned potential took the relaxation's first steps, and DFT finished it. No distortion of lower symmetry was looked for, except any that an order of spins or orbitals brings, so the crystal may be unstable against one.", "The hull is built from a list of measured and predicted phases of these elements, in the same method. Most of those were relaxed by a learned potential and then loosely by DFT, which in a few left the potential's cell as it was.", "In our tests the cohesive energies of 22 transition metals missed by 0.4 eV per atom on average, and a compound carries its elements' errors in proportion.", "The states at the Fermi level are averaged over about 0.1 eV.", "A label such as Ni1 counts that element's sites, in the structure's order.", "The formation energy is relative to bcc V, ferromagnetic fcc Co (lower in r²SCAN than its usual form) and ferromagnetic fcc Ni.", "r²SCAN puts the magnetic metals Cr, Fe and Co too low in energy beside many of their compounds, so one that has been made can seem unstable, most of all where that element is among its competing phases. In our tests, the formation energies of CoSb, Co₂P, Zr₂Co, HfCo₂, FeGe, FeSi and Cr₃Si lay about 0.1 to 0.2 eV per atom above measured ones, but those of Pt's alloys with Cr or Fe (CrPt₃, FePt, FePt₃ and Fe₃Pt) lay about as far below.", "r²SCAN can give a metal moments that are too large, or that the real one lacks, and can choose the wrong order."], "values": {"formation_energy_eV_per_atom": -0.137, "energy_above_hull_meV_per_atom": 38, "cohesive_energy_eV_per_atom": 4.81, "band_gap_eV": 0.0, "states_at_fermi_level_per_eV_per_atom": 0.69, "unenhanced_sommerfeld_coefficient_mJ_per_K2_per_mol_of_atoms": 1.62, "density_g_per_cm3": 8.58, "volume_Å3_per_atom": 11.0, "magnetic_order": "ferrimagnetic", "kind_of_order_is_decided_in_this_method": true, "net_moment_μB_per_formula_unit": 0.71, "dimensions_of_bonding": 3, "is_polar": false, "nearest_neighbours_Å": {"Co–Ni": 2.49, "V–Co": 2.49, "V–Ni": 2.49}, "neighbours": {"V": "4 Co at 2.49 Å and 8 Ni (4 at 2.49 and 4 at 2.51 Å) [cuboctahedron]", "Co": "4 V at 2.49 Å and 8 Ni (4 at 2.49 and 4 at 2.51 Å) [cuboctahedron]", "Ni1": "4 Co at 2.49 Å, 4 Ni at 2.49 Å and 4 V at 2.51 Å [cuboctahedron]", "Ni2": "4 V at 2.49 Å, 4 Ni at 2.49 Å and 4 Co at 2.51 Å [cuboctahedron]"}, "shortest_distances_of_other_pairs_Å": {"V–V": 3.55, "Co–Co": 3.55}, "lowest_mixture_of_other_formulas": [{"formula": "VNi3", "space_group": "I4/mmm", "share_of_atoms": 0.667, "formation_energy_eV_per_atom": -0.223, "structure_is_from": "the Materials Project"}, {"formula": "VCo", "space_group": "Pm-3m", "share_of_atoms": 0.167, "formation_energy_eV_per_atom": -0.155, "structure_is_from": "the Materials Project"}, {"formula": "Co", "share_of_atoms": 0.167}], "energy_above_that_mixture_meV_per_atom": 38}, "structure": {"cell": {"a": 3.55, "c": 6.985}, "sites": [["V", "2a", 0, 0, 0], ["Co", "2c", 0, 0.5, 0.25], ["Ni", "2b", 0, 0, 0.5], ["Ni", "2d", 0, 0.5, 0.75]], "relaxed_in": "r²SCAN", "before_relaxation": {"source": "a calculated one from the Alexandria database", "space_group": "I-4m2", "cell": {"a": 3.564, "c": 7.036}, "sites": [["V", "2a", 0, 0, 0], ["Co", "2c", 0, 0.5, 0.25], ["Ni", "2b", 0, 0, 0.5], ["Ni", "2d", 0, 0.5, 0.75]]}}, "notes_on_the_results": {"notes": ["Another structure of this formula, one built by analogy with a form of TaCoNi₂, in space group Amm2, lies 14 meV per atom below the crystal. That structure has a formation energy of −0.151 eV per atom and 10.9 Å³ per atom, and is listed with 8 atoms in its primitive cell. On its own mesh of k-points, that structure's gap is zero in r²SCAN."]}, "run_times": {"relaxation_and_ground_state": ["The learned potential PET-OMat, first guess at the structure, which DFT may not use (4 atoms): 10 s on 4 vCPUs (AMD EPYC).", "r²SCAN single point (4 atoms, 200 k-points, spin-polarised): 26 s on 4 vCPUs (Intel Xeon).", "r²SCAN relaxation (4 atoms, 864 k-points, spin-polarised, 5 steps): 29 s on 4 vCPUs (Intel Xeon).", "r²SCAN relaxation (4 atoms, 4,800 k-points, spin-polarised, 5 steps): 28 s on 16 vCPUs (AMD EPYC).", "r²SCAN single point, 5 runs (light settings): from 8 s (4 atoms, 972 k-points) to 44 s (8 atoms, 486 k-points, spin-polarised) on 4 vCPUs (Intel Xeon), summing to 96 s.", "r²SCAN single point, 6 runs (spin-polarised, light settings): from 17 s (8 atoms, 512 k-points) to 60 s (16 atoms, 256 k-points) on 16 vCPUs (Intel Xeon), summing to 3.3 min.", "r²SCAN single point with band energies (4 atoms, 4,800 k-points, bands at 399 k-points, spin-polarised): 30 s on 16 vCPUs (Intel Xeon).", "Together these used 79 vCPU-minutes."]}}